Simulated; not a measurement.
{"formula": "As2OS2", "space_group": "P1", "property": "lattice thermal conductivity", "of": {"temperature_K": 300}, "method": {"name": "the phonons' Boltzmann equation with three-phonon, four-phonon and isotope scattering, and wave-like tunnelling between branches, on forces from r²SCAN+rVV10", "program": "The DFT code, phono3py 4.13 and FourPhonon 1.3, with our own scripts for the force constants", "known_error": "In our test of r²SCAN+rVV10 near 300 K on 14 crystals of layers or chains, and none of molecules, it was typically a factor of 1.4 from the measured value, and mostly too high."}, "notes": ["The crystal is taken as perfectly ordered, and any mixing of its elements on one kind of site, as in a solid solution, would usually lower the conductivity, and greatly if their masses differ widely.", "The conductivity is a mean over directions, for the perfect lattice as it is at 0 K, whether or not that survives to this temperature.", "The force constants were fitted to the forces in 296 randomly displaced supercells, with Born charges found by perturbation theory with r²SCAN.", "Across weak bonds the value is the least sure: in three layered crystals, other random supercells moved it by 11 to 24%, and the ratio of the best direction to the worst by up to 37%.", "The strongest bonds set the cubic forces' share, which says little of a loosely held atom.", "The carriers' medians are weighted by the heat that each mode carries, and that of the free path needn't be the product of the other two. These medians follow whichever modes still carry the heat, so more scattering can raise them.", "The carriers' speed along a direction is only its part that way, and the figures that name no direction are of the mean.", "Branches are counted from the lowest at each wavevector.", "The phonons' mesh has 1,001 wavevectors, and a listed mode's share of the heat is that of all its equivalent wavevectors together. The modes nearest Γ also stand for the longer waves that the mesh misses, so their shares, and those of the lowest frequencies, depend on the mesh. The four-phonon rates are sampled at random, so the lifetime and share of a mode that is scattered mostly that way can be far off.", "Tunnelling between branches is in the conductivity, and is left out of the shares of the heat and of the medians.", "An element's sites are numbered in the order in which the structure lists them.", "Wavevectors q are in the reciprocal axes of the conventional cell.", "The remaining notes are on the crystal's structure and ground state.", "The gap in r²SCAN+rVV10 is typically 20 to 30% too narrow, by our tests."], "caution": "The crystal's structure or ground state is in some doubt; see the notes after the results.", "values": {"conductivity_W_per_m_K": 1.5, "conductivity_by_axis_W_per_m_K": {"a": 1.8, "b": 1.1, "c": 2.0}, "principal_conductivities_W_per_m_K": [0.7, 1.7, 2.1], "isotopically_pure_conductivity_W_per_m_K": 1.5, "conductivity_in_100_nm_grains_W_per_m_K": 1.2, "conductivity_by_axis_within_one_100_nm_grain_W_per_m_K": {"a": 1.5, "b": 0.89, "c": 1.6}, "frequency_below_which_heat_is_carried_in_100_nm_grains_cm-1": {"50%": 44, "90%": 333}, "percent_of_heat_by_the_lowest_three_branches_in_100_nm_grains": 59, "lattice_thermal_diffusivity_mm2_per_s": 0.87, "isochoric_heat_capacity_MJ_per_m3_K": 1.73, "heat_carriers": {"median_free_path_nm": 12, "median_speed_km_per_s": 1.9, "median_lifetime_ps": 6.4, "percent_of_heat_capacity_that_carries_half_the_heat": 1.5}, "heat_carriers_along_the_best_direction": {"median_speed_km_per_s": 1.5, "median_lifetime_ps": 7.7, "percent_of_heat_capacity_that_carries_half_the_heat": 0.68}, "heat_carriers_along_the_worst_direction": {"median_speed_km_per_s": 0.92, "median_lifetime_ps": 6.0, "percent_of_heat_capacity_that_carries_half_the_heat": 0.84}, "frequency_below_which_heat_is_carried_cm-1": {"50%": 38, "90%": 299}, "percent_of_heat_by_frequency_cm-1": {"0 to 100": 82, "100 to 200": 6, "200 to 300": 3, "300 to 400": 3, "400 to 500": 0, "500 to 600": 2, "over 600": 3}, "percent_of_heat_by_branch": {"1": 20, "2": 22, "3": 24, "4": 7, "5": 5, "6": 2, "7 to 30": 21}, "modes_that_carry_the_most_heat": [{"branch": 3, "at": "q = (0, 0, 1/7)", "equivalent_wavevectors": 2, "frequency_cm-1": 21, "speed_km_per_s": 4.0, "lifetime_ps": 34, "percent_of_heat": 2.9}, {"branch": 1, "at": "q = (0, 1/11, 1/11)", "equivalent_wavevectors": 2, "frequency_cm-1": 7, "speed_km_per_s": 2.4, "lifetime_ps": 76, "percent_of_heat": 2.2}, {"branch": 3, "at": "q = (−1/13, 1/11, 1/11)", "equivalent_wavevectors": 2, "frequency_cm-1": 27, "speed_km_per_s": 3.8, "lifetime_ps": 23, "percent_of_heat": 1.5}, {"branch": 3, "at": "q = (0, 1/11, 1/11)", "equivalent_wavevectors": 2, "frequency_cm-1": 20, "speed_km_per_s": 3.3, "lifetime_ps": 24, "percent_of_heat": 1.4}, {"branch": 3, "at": "q = (1/13, 0, 0)", "equivalent_wavevectors": 2, "frequency_cm-1": 20, "speed_km_per_s": 2.9, "lifetime_ps": 26, "percent_of_heat": 1.3}, {"branch": 2, "at": "q = (0, 1/11, −4/77)", "equivalent_wavevectors": 2, "frequency_cm-1": 14, "speed_km_per_s": 2.5, "lifetime_ps": 40, "percent_of_heat": 1.2}, {"branch": 2, "at": "q = (0, 1/11, 1/11)", "equivalent_wavevectors": 2, "frequency_cm-1": 11, "speed_km_per_s": 2.7, "lifetime_ps": 32, "percent_of_heat": 1.2}, {"branch": 3, "at": "q = (1/13, 0, −1/7)", "equivalent_wavevectors": 2, "frequency_cm-1": 33, "speed_km_per_s": 4.0, "lifetime_ps": 15, "percent_of_heat": 1.1}], "heat_capacity_weighted_anharmonic_linewidth_percent_of_frequency": 2.6, "cubic_forces_at_classical_thermal_displacements_percent_of_harmonic": 16, "four_phonon_percent_of_heat_carrying_phonons_scattering": 16, "tunnelling_percent_of_conductivity": 8}, "structure": {"cell": {"a": 4.366, "b": 5.495, "c": 9.51, "alpha": 64.83, "beta": 88.56, "gamma": 90.78}, "sites": [["As", "1a", 0, 0, 0], ["As", "1a", 0.0965, 0.1688, 0.4786], ["As", "1a", 0.6151, 0.3401, 0.215], ["As", "1a", 0.7988, 0.5123, 0.6938], ["O", "1a", 0.2179, 0.308, 0.2747], ["O", "1a", 0.7067, 0.206, 0.4188], ["S", "1a", 0.109, 0.4476, 0.9024], ["S", "1a", 0.168, 0.5624, 0.5065], ["S", "1a", 0.6249, 0.9457, 0.1869], ["S", "1a", 0.6912, 0.063, 0.7906]], "relaxed_in": "r²SCAN+rVV10", "starting_structure": "a calculated one from the Alexandria database"}, "ground_state": {"method": "r²SCAN+rVV10", "program": "dft", "energy_above_hull_meV_per_atom": 52, "magnetic_order": "none"}, "notes_on_the_results": {"notes": ["The direction of the lowest principal value lies 6° from the normal to a and c.", "The conductivity would be 20% higher without four-phonon scattering, and 2% lower in the relaxation-time approximation.", "Our own correction for the longest sound waves, which phono3py's mesh samples poorly, gives 10% of the conductivity.", "The grains' walls are taken to scatter every phonon. The conductivity in grains includes 0.12 W/(m K) of tunnelling, which was calculated again with the walls' scattering added to the modes' widths. The values by axis within one grain include tunnelling.", "Tunnelling isn't calculated again for the mean values without four-phonon scattering and with one isotope of each element, but is held at 0.12 W/(m K).", "By the fitted force constants, the lowest optical mode at Γ is 53 cm⁻¹, with 66% of its kinetic energy on As (23% on As3 and 17% on As2), 19% on S and 15% on O; and the lowest mode of the waves that double the cell, at q = (0, 0, 1/2), is 25 cm⁻¹, moving the atoms mostly along b, with 63% of its kinetic energy on As (28% on As2 and 23% on As3), 23% on S (10% on S2) and 14% on O. Under 40 cm⁻¹ the fit can be off by tens of cm⁻¹, and can hide a weak instability. A mode can be low because its atoms are heavy, so these shares needn't show which atom is held most loosely.", "A separate calculation of its harmonic spectrum, by frozen waves, found no imaginary mode at its own wavevectors.", "The remaining notes are on the crystal's structure and ground state.", "The crystal's relaxation moved far from the starting structure."]}, "run_times": {"this_property": ["Drawing of randomly displaced supercells: 2 s on 4 vCPUs (AMD EPYC).", "r²SCAN+rVV10 single point, 296 runs: from 3 s (40 atoms, 2×2×2 k-mesh) to 44 s (50 atoms, 12 k-points) on 16 vCPUs, summing to 61 min.", "r²SCAN+rVV10 single point, 4 runs (30 atoms, 8 k-points): 16 s each on 4 vCPUs (Intel Xeon), summing to 64 s.", "r²SCAN DFPT permittivity and Born charges with their ground state (10 atoms, 120 k-points, further k-points of its own for the field's response): 76 s on 16 vCPUs (Intel Xeon).", "phono3py and FourPhonon, phonon Boltzmann transport with three-phonon scattering and randomly sampled four-phonon processes, after a fit of force constants to given forces (10 atoms, 1,001 three-phonon q-points): 15 min on 16 vCPUs (AMD EPYC).", "Together these used 21 vCPU-hours."]}}